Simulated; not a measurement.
{"formula": "Fr3EuF6", "space_group": "R-3m", "property": "magnetic ground state among collinear orders", "method": {"name": "r²SCAN", "program": "dft", "known_error": "On compounds whose moments are Eu's in our tests, it told rightly whether a magnet has a net moment or is an antiferromagnet in 40 of 65, gave a net moment to 25 of the 51 antiferromagnets, and gave moments to all 6 that have no magnetic order."}, "notes": ["The moments are spins alone, and a site's is that within a sphere whose radius is about 0.4 of its atom's shortest bond.", "The values with spin–orbit coupling rest on a further run, with no atom moved and the spins started along c. All the others leave it out.", "Nearly all the compounds of Fr from which the hull is built are copies of like elements' compounds, so a missing competing phase is likelier than usual.", "r²SCAN puts Eu's filled 4f levels too high, which narrows the gap of a compound of divalent Eu or closes it, and its volume can be 5% too small. It also binds trivalent Eu too weakly, by about 0.6 eV for each Eu atom beyond its usual error, in our test against measurement.", "Beside the open 4f shell of trivalent Ce, Eu or Yb, the gap in r²SCAN usually opens at the 4f levels, and was 4 to 8 times too narrow in our tests on five oxides.", "With spin–orbit coupling a gap in r²SCAN is usually too narrow, so it needn't be nearer the real one than the gap without."], "caution": "Some of these results are doubtful; see the notes after them.", "structure": {"cell": {"a": 6.838, "c": 20.18}, "sites": [["Fr", "3a", 0, 0, 0], ["Fr", "6c", 0, 0, 0.2207], ["Eu", "3b", 0, 0, 0.5], ["F", "18h", 0.1588, 0.8412, 0.5594]], "relaxed_in": "r²SCAN", "starting_structure": "a guess, made by putting other elements into another crystal's structure, with its cell estimated from like compounds, by learned potentials and a fit to DFT's volumes"}, "values": {"magnetic_order": "ferromagnetic", "kind_of_order_is_decided_in_this_method": false, "net_moment_μB_per_formula_unit": 6.0, "magnetisation_T": 0.26, "site_moments_μB": {"Eu": 5.88}, "with_spin_orbit": {"sizes_of_spin_moments_μB": {"Eu": 5.85}, "net_spin_moment_μB_per_formula_unit": 5.97}, "without_it_on_the_same_k_points": {"sizes_of_spin_moments_μB": {"Eu": 5.88}, "net_spin_moment_μB_per_formula_unit": 6.0}, "list_of_orders_from_another_structure_or_filling": [{"order": "spins opposed in 2/3 of the Eu–Eu pairs at 6.84 Å and 2/3 at 7.80 Å", "energy_meV_per_magnetic_atom": -0.1}, {"order": "parallel spins", "energy_meV_per_magnetic_atom": 0}, {"order": "spins opposed in none of the Eu–Eu pairs at 6.84 Å and all at 7.80 Å", "energy_meV_per_magnetic_atom": 0.0}, {"order": "spins opposed in 2/3 of the Eu–Eu pairs at 6.84 Å and 1/3 at 7.80 Å", "energy_meV_per_magnetic_atom": 0.0}]}, "ground_state": {"method": "r²SCAN", "program": "dft", "energy_above_hull_meV_per_atom": 0}, "notes_on_the_results": {"notes": ["By their coarse meshes of k-points, the list's energies can be several meV off.", "The runs in the list of orders had another structure, spin state or filling of the orbitals than the ground state, so their energies don't measure the coupling of its spins.", "The lowest orders that were compared lie within 1 meV per magnetic atom of each other, so in this method the crystal would order only below about 10 K, if at all, unless other pairs of spins couple more strongly.", "The crystal's relaxation began in space group Fm-3m with 10 atoms in the primitive cell, and didn't keep that symmetry.", "Its Eu has a moment of about 6 μB, which marks it as trivalent, or nearly so. The real trivalent ion has no moment in its ground state, since its orbital moment, which is left out here, cancels its spin. r²SCAN also puts its one empty majority-spin 4f level at or just above the Fermi level, which closes any real gap or makes it far too narrow.", "The magnetic order is undecided, since the lowest states are too close to rank with confidence. One of them has opposed spins and no net moment, and the values are for another.", "This is the lowest state found from 11 collinear starts. The list's distances and energies, per Eu, are from rougher runs with fewer k-points, on one structure close to the final one. With the two compared states relaxed and with the full k-points, the best other state lies within 0.1 meV per Eu of it.", "The starting structure's symmetry leaves electrons in a partly filled degenerate level, so strains that split it were tried too, and led to this state.", "Parallel spins gain 617 meV per Eu on leaving the crystal's symmetry, under which the electrons share a degenerate level's orbitals equally. That comes from filling some of those orbitals rather than others, together with the distortion, and mostly from the filling if the atoms hardly move.", "Spin–orbit coupling, which the search of orders leaves out, splits an f shell's levels by itself, so the real crystal may gain nothing by distorting."]}}